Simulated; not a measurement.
{"formula": "BaLa3Mn4O10", "space_group": "Cc", "property": "electric field gradients and quadrupole couplings", "method": {"name": "r²SCAN+U (U = 1.7 eV on Mn)", "program": "dft", "known_error": "In our tests on 74 crystals, none a known magnet or with a U, 83 quadrupole couplings lay typically 10% from the measured ones, but small ones can be far off, and in four salts with nearly degenerate d orbitals Fe's Mössbauer splittings were mostly 1.6 to 3 times too large."}, "notes": ["The gradients are for atoms at rest. Vzz is the tensor's principal value of largest size. A coupling is the size of eQVzz/h, for the isotope's tabulated quadrupole moment Q (Stone, IAEA, INDC(NDS)-0833, 2021). A site's number counts its element's sites in the structure's order.", "The gradients are those of the magnetic state, whose order, uneven filling of the orbitals or slight distortion can give a site a gradient or an asymmetry that the structure's symmetry forbids. Where it makes a site's atoms differ, the largest is given. An NQR line leaves out the hyperfine field of that order, which would split it.", "The remaining notes are on the crystal's structure and ground state.", "In our tests on oxides, the gap in r²SCAN with a U missed measured ones by 0.5 eV on average, and was about as often too wide as too narrow.", "r²SCAN+U can choose the wrong magnetic order, or give one to a crystal that really has none."], "caution": "Some of these results are doubtful; see the notes after them.", "structure": {"cell": {"a": 17.294, "b": 5.605, "c": 11.404, "beta": 109.13}, "sites": [["Ba", "4a", -0.001, 0.0062, 0], ["La", "4a", 0.0027, 0.4819, 0.7629], ["La", "4a", 0.2249, 0.4899, 0.3583], ["La", "4a", 0.2279, 0.0195, 0.1266], ["Mn", "4a", 0.1157, 0.0027, 0.3127], ["Mn", "4a", 0.1178, 0.4947, 0.5636], ["Mn", "4a", 0.3638, 0.0345, 0.9594], ["Mn", "4a", 0.3657, 0.469, 0.6613], ["O", "4a", 0.1013, 0.2757, 0.1825], ["O", "4a", 0.1196, 0.2526, 0.6851], ["O", "4a", 0.133, 0.2549, 0.4508], ["O", "4a", 0.1327, 0.2608, 0.9492], ["O", "4a", 0.251, 0.0421, 0.3438], ["O", "4a", 0.2557, 0.4538, 0.1699], ["O", "4a", 0.3511, 0.3907, 0.9887], ["O", "4a", 0.3663, 0.0975, 0.6343], ["O", "4a", 0.4773, -0.0057, 0.4502], ["O", "4a", 0.4823, 0.4425, 0.2567]], "relaxed_in": "r²SCAN+U (U = 1.7 eV on Mn)", "starting_structure": "a calculated one from the Materials Project"}, "values": {"sites": {"Ba": {"Vzz_1e21_V_per_m2": -7.61, "asymmetry": 0.97, "isotope": "137Ba", "quadrupole_coupling_size_MHz": 43.4, "highest_NQR_line_MHz": 24.9}, "La1": {"Vzz_1e21_V_per_m2": -10.8, "asymmetry": 0.83, "isotope": "139La", "quadrupole_coupling_size_MHz": 53.7, "highest_NQR_line_MHz": 10.6}, "La2": {"Vzz_1e21_V_per_m2": 13.0, "asymmetry": 0.06, "isotope": "139La", "quadrupole_coupling_size_MHz": 64.5, "highest_NQR_line_MHz": 13.8}, "La3": {"Vzz_1e21_V_per_m2": -8.85, "asymmetry": 0.47, "isotope": "139La", "quadrupole_coupling_size_MHz": 44.1, "highest_NQR_line_MHz": 9.24}, "Mn1": {"Vzz_1e21_V_per_m2": 3.4, "asymmetry": 0.27, "Vzz_axis": "towards a neighbouring O", "isotope": "55Mn", "quadrupole_coupling_size_MHz": 27.1, "highest_NQR_line_MHz": 8.03}, "Mn2": {"Vzz_1e21_V_per_m2": 2.51, "asymmetry": 0.68, "Vzz_axis": "at 85° to its shortest bond (to O)", "isotope": "55Mn", "quadrupole_coupling_size_MHz": 20.0, "highest_NQR_line_MHz": 5.59}, "Mn3": {"Vzz_1e21_V_per_m2": -5.44, "asymmetry": 0.25, "Vzz_axis": "at 19° to its shortest bond (to O)", "isotope": "55Mn", "quadrupole_coupling_size_MHz": 43.4, "highest_NQR_line_MHz": 12.9}, "Mn4": {"Vzz_1e21_V_per_m2": -6.02, "asymmetry": 0.24, "Vzz_axis": "at 20° to its shortest bond (to O)", "isotope": "55Mn", "quadrupole_coupling_size_MHz": 48.0, "highest_NQR_line_MHz": 14.2}, "O1": {"Vzz_1e21_V_per_m2": 4.89, "asymmetry": 0.44, "isotope": "17O", "quadrupole_coupling_size_MHz": 3.03, "highest_NQR_line_MHz": 0.877}, "O2": {"Vzz_1e21_V_per_m2": 4.84, "asymmetry": 0.31, "isotope": "17O", "quadrupole_coupling_size_MHz": 3.0, "highest_NQR_line_MHz": 0.883}, "O3": {"Vzz_1e21_V_per_m2": 4.57, "asymmetry": 0.49, "isotope": "17O", "quadrupole_coupling_size_MHz": 2.83, "highest_NQR_line_MHz": 0.814}, "O4": {"Vzz_1e21_V_per_m2": 4.51, "asymmetry": 0.43, "isotope": "17O", "quadrupole_coupling_size_MHz": 2.79, "highest_NQR_line_MHz": 0.81}, "O5": {"Vzz_1e21_V_per_m2": 3.0, "asymmetry": 0.3, "isotope": "17O", "quadrupole_coupling_size_MHz": 1.86, "highest_NQR_line_MHz": 0.547}, "O6": {"Vzz_1e21_V_per_m2": 2.72, "asymmetry": 0.94, "isotope": "17O", "quadrupole_coupling_size_MHz": 1.68, "highest_NQR_line_MHz": 0.449}, "O7": {"Vzz_1e21_V_per_m2": -3.43, "asymmetry": 0.82, "isotope": "17O", "quadrupole_coupling_size_MHz": 2.13, "highest_NQR_line_MHz": 0.579}, "O8": {"Vzz_1e21_V_per_m2": -2.42, "asymmetry": 0.83, "isotope": "17O", "quadrupole_coupling_size_MHz": 1.5, "highest_NQR_line_MHz": 0.408}, "O9": {"Vzz_1e21_V_per_m2": 3.06, "asymmetry": 0.23, "isotope": "17O", "quadrupole_coupling_size_MHz": 1.9, "highest_NQR_line_MHz": 0.563}, "O10": {"Vzz_1e21_V_per_m2": 3.58, "asymmetry": 0.59, "isotope": "17O", "quadrupole_coupling_size_MHz": 2.22, "highest_NQR_line_MHz": 0.628}}}, "ground_state": {"method": "r²SCAN+U", "program": "dft", "energy_above_hull_meV_per_atom": 34, "magnetic_order": "antiferromagnetic", "kind_of_order_is_decided_in_this_method": false}, "notes_on_the_results": {"notes": ["By Löwdin's projections, Mn1's d orbitals hold 5.21 electrons, and dxy + dx²−y² − (dxz + dyz)/2 − dz² is −0.01, with z along the axis of Vzz; Mn3's d orbitals hold 5.26 electrons, and dxy + dx²−y² − (dxz + dyz)/2 − dz² is −0.01, with z along the axis of Vzz; Mn4's d orbitals hold 5.26 electrons, and dxy + dx²−y² − (dxz + dyz)/2 − dz² is −0.02, with z along the axis of Vzz. These counts move charge from anions to cations, so they compare only between sites with like neighbours, and to about 0.03 electron. A positive imbalance makes Vzz more positive, but uneven p orbitals, which aren't counted, often outweigh it.", "Where the asymmetry is near 1, Vzz's sign and axis say little.", "The remaining notes are on the crystal's structure and ground state.", "The magnetic order is undecided, since the lowest states are too close to rank with confidence.", "The electrons with a U may settle in several states, and this is the lowest that a search found in this cell."]}, "run_times": {"this_property": ["r²SCAN+U single point with electric field gradients (72 atoms, 50 k-points, spin-polarised): 21 min on 16 vCPUs (Intel Xeon).", "r²SCAN+U single point (72 atoms, 50 k-points, spin-polarised): 23 min on 16 vCPUs (Intel Xeon).", "Together these used 12 vCPU-hours."]}}